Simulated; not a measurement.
{"title": "A matched pair for the selective deposition of P-doped Si: PH₃, with no inhibitor, on bare Si and on SiO₂", "precursor": "PH₃ [phosphine]", "series": ["Selective deposition: PH₃ [phosphine], with no inhibitor, on two surfaces. The first is each member in turn, and the second is amorphous SiO₂ with 4.1 OH per nm²", "Selective deposition: each precursor, with no inhibitor, on two surfaces. The first is bare Si(100), with buckled dimers (p(2×2)), and the second is amorphous SiO₂ with 4.1 OH per nm²", "Selective deposition: PH₃ [phosphine], with no inhibitor, on two surfaces. The first is bare Si(100), with buckled dimers (p(2×2)), and the second is each member in turn"], "method": "Plane-wave PAW DFT, on periodic slabs. Learned potentials quenched any glass and proposed the poses and paths, and r²SCAN+rVV10 refined the lowest, so it gives the structures, bond lengths and charges. The other functionals' energies are single points on those structures, with hybrids only where the slab has a gap. A lower pose or path may exist, and only a few sorts of first reaction were searched.", "known_errors": "Such calculations failed our test of whether they predict a measured selectivity. A kinetic rule, which we fixed beforehand, turned their energies into a call of growth on one surface, on the other, or with no selectivity. It was right for 22 of 50 published cases (44%), where always saying “no selectivity” is right for 25. Of the 25 selective cases it got 6 and had 3 backwards, and it called 9 of the other 25 selective. Where all the functionals agreed it was right for 19 of 38. On 24 further cases it got 11, as does that same guess. This tests the slabs, the energies and that rule together, and says nothing of any one energy's accuracy. The simpler comparisons of rates that are given here weren't tested themselves, and neither they nor the methods' agreement should be read as a forecast of whether or where a film grows. Each surface is one small, ideal patch, which is taken to stay as it is. A rate is that of the most reactive site that was found, however scarce, so a face with few such sites can seem as reactive as one with many. Steps, grain boundaries, dirt, later reactions, the precursor's decomposition in the gas and the growth of nuclei are left out, so a ratio of first steps' rates isn't a film's selectivity. This method's transition states missed our check against measurements: r²SCAN+rVV10 put 18 of 19, mostly of small molecules on silicon and metals, lower against the gas than experiments do, and was off by 0.38 eV on average (76% of their mean size, or 3.7 decades in a rate at 250 °C), and rev-vdW-DF2 by 0.30 eV (59%). A second check judged r²SCAN+rVV10's mean errors by pass marks that we fixed beforehand. Its measurements are mostly of small molecules, and its desorptions mostly of weakly bound ones, near 200 K. The 55 free-energy barriers to desorption from metals were 22% off, mostly too high, which passes, but is no better than guessing one value for all (rev-vdW-DF2 was 30% off, mostly too low, and misses). Without Au and Ag r²SCAN+rVV10's error is 32%, which would miss. The 31 on bare oxides and graphite were 18% off, which passes (rev-vdW-DF2 was 29% off, and misses). The 20 prefactors of desorption were 1.5 decades off, mostly too high, which only just passes, but is no better than guessing one value for all. The 16 free-energy barriers to a first reaction on metals were 26% off, mostly too low, which misses (rev-vdW-DF2 was 26% off, mostly too low, and misses). The 14 free-energy barriers to a layer's decomposition on metals were 51% off, mostly too high, which misses, and is no better than guessing one value for all (rev-vdW-DF2 was 50% off, and misses). The worst was four times too high, in a perfect layer that left its fragments no free site, and 3 more layers gave no value. The 10 chances that a precursor reacts at a collision were 4.2 decades off, too high in 8, which misses, and is no better than guessing one value for all (rev-vdW-DF2 was 4.0 decades off, too high in 8, and misses). About half of those references are our estimates from the dose that saturates a face, whereas the calculation is for its best site. The 12 chances that H₂ or CH₄ reacts at a collision with a metal were 1.6 decades off, too high in 12, which passes (rev-vdW-DF2 was 1.0 decades off, too high in 10, and passes). The 43 full layers' densities were 27% off, which misses. On metals the outcome was right for 42 of 43 molecules that react on heating, and 18 of 27 that leave whole, which misses. Another 5 of its slowest cases hadn't ended. No rate was checked for a precursor of Mo, Ru or Hf, on a native oxide, or for any precursor on a layer. The SiO₂ slab isn't in its lowest form. The values here count from the slab as it was prepared, unless they say otherwise.", "definitions": "Energies are electronic ones, in eV, with no zero-point term. A binding energy, a top and a reaction energy count from the surface and the molecule apart, and are negative where they lie lower. A reaction's top is its highest saddle, or what stands in for one, and its products may lie higher still. Its barrier is that top above the whole molecule's bound state, as it's given. No barrier was searched between that state and the gas or a path's start, so the desorption barrier is taken as the binding's size. A reaction's values are those of the site where its path was followed, and its product may lie lower at another. A table of the fastest reaction's rates takes each method's own fastest at each temperature. A star marks what is bound to the surface, and ·H a molecule or ligand that has taken up a hydrogen.", "rates": {"about": "Rates are by transition-state theory, from each named method's energies on r²SCAN+rVV10's structures, with a value for each temperature. The spread is the range of the methods' logarithms. rev-vdW-DF2 and optB88-vdW are close kin, so their agreement shows little. Gases are ideal, with their translation, rigid rotation, symmetry number and spin. Calculated vibrations are r²SCAN+rVV10's harmonic ones, of the whole molecule and of the surface's light atoms that it engages. A small imaginary one counts as real, and any under 50 cm⁻¹ is raised to that. Every site is taken to cover 0.2 nm², to match the calculated one, to ignore its neighbours and to trap each molecule that strikes it while it's empty. Desorption follows from that by detailed balance. “At once” marks a constant over kT/h, about 10¹³ s⁻¹, where this theory fails and no spread is given. A reaction's rate is how fast an unreacted site is converted for good, if that were its only reaction. A product can fall back until its by-product leaves, or until a further step uses it up, which is assumed to take a second. Only the time that a site spends unreacted is counted, so a rate can exceed that step's. The rate includes the wait for a molecule, so it can't exceed the collisions, and methods that all reach that limit may still differ on the barrier. Tunnelling, other conformers and a weakly bound molecule's free gliding are left out, so the spread isn't the whole error. These are single steps on an ideal face, and not rates of growth.", "celsius": [400, 500, 600], "pressures_Pa": {"precursor": 10}}, "surfaces": {"bare Si": {"is": "bare Si(100), with buckled dimers (p(2×2))", "note": "The p(2×2) buckling stands in for the real face's closely related c(4×2).", "slab's_band_edges_from_the_vacuum_eV": {"r²SCAN+rVV10": {"highest_filled": -5.35, "lowest_empty": -4.9}, "HSE06-D3(BJ)": {"highest_filled": -5.51, "lowest_empty": -4.7}}}, "SiO₂": {"is": "amorphous SiO₂ with 4.1 OH per nm²", "note": "This is one patch of 1.5 nm² of one glass, whose sites differ from each other and from other patches'. It has strained small rings, and hollows about 5 Å deep.", "slab's_band_edges_from_the_vacuum_eV": {"r²SCAN+rVV10": {"highest_filled": -8.15, "lowest_empty": -1.93}, "HSE06-D3(BJ)": {"highest_filled": -9.09, "lowest_empty": -1.75}}}}, "precursor_on_the_clean_surfaces": {"bare Si": {"cell": "1.18 nm², 72 atoms before the gas, 2×2 k-points and 510 eV", "doubts": ["Scissions were searched for within a row of dimers. One across the trough between two rows is given only if a pose fell that way, and its top might be lower, as one molecule's was by 0.25 eV."], "whole_molecule": {"held_by": "1 bond between its P and the face's Si", "shortest_distances_Å": {"its P to the face's Si": 2.29}, "binding_energy_eV": {"r²SCAN+rVV10": -1.29, "rev-vdW-DF2": -1.13, "optB88-vdW": -1.15, "HSE06-D3(BJ)": -1.42, "spread": "0.29 eV (22%)"}, "vibrations": "calculated", "desorption": {"log10_prefactor_per_second_at_500_C": 15.2, "log10_rate_constant_per_second": {"r²SCAN+rVV10": [6.9, 8.0, 8.8], "rev-vdW-DF2": [8.1, 9.0, 9.7], "optB88-vdW": [7.9, 8.9, 9.6], "HSE06-D3(BJ)": [6.0, 7.2, 8.1], "spread": [2.1, 1.8, 1.6]}}}, "fastest_reaction_by_r²SCAN+rVV10_at_500_C": {"equation": "PH₃ → PH₂* + H*", "doubts": ["Some of these results are doubtful; see the notes after them."], "sort": "scission of its P–H bond", "lengths_at_its_top_Å": {"P–H, parting": 1.72, "P–Si, forming": 2.26, "H–Si, forming": 1.87}, "barrier_eV": {"r²SCAN+rVV10": 0.42, "rev-vdW-DF2": 0.41, "optB88-vdW": 0.44, "HSE06-D3(BJ)": 0.52, "spread": "0.11 eV (26%)"}, "top_eV": {"r²SCAN+rVV10": -0.87, "rev-vdW-DF2": -0.72, "optB88-vdW": -0.71, "HSE06-D3(BJ)": -0.9, "spread": "0.19 eV (22%)"}, "reaction_energy_eV": {"r²SCAN+rVV10": -2.26, "rev-vdW-DF2": -1.84, "optB88-vdW": -1.94, "HSE06-D3(BJ)": -2.25, "spread": "0.42 eV (19%)"}, "vibrations": "calculated", "log10_prefactor_per_second_at_500_C": 12.5, "notes_on_the_results": {"doubts": ["By r²SCAN+rVV10 at 500 °C its product mostly falls back, so its rate rests on the assumed further step, and would be higher if that is quicker.", "Its reaction energy is that of a lower form of the product, to which no way was calculated."]}}}, "SiO₂": {"cell": "1.45 nm², 101 atoms before the gas, 1×1 k-points and 540 eV", "whole_molecule": {"held_by": "1 hydrogen bond between its P and the face's H", "shortest_distances_Å": {"its P to the face's H": 2.31}, "bader_charge_of_the_bound_molecule_e": 0.07, "binding_energy_eV": {"r²SCAN+rVV10": -0.48, "rev-vdW-DF2": -0.47, "optB88-vdW": -0.56, "HSE06-D3(BJ)": -0.56, "ωB97M-V": -0.46, "spread": "0.10 eV (21%)"}, "vibrations": "calculated", "desorption": {"log10_prefactor_per_second_at_500_C": 14.3, "log10_rate_constant_per_second": {"r²SCAN+rVV10": [12.0, 12.3, 12.5], "rev-vdW-DF2": [12.1, 12.4, 12.6], "optB88-vdW": [11.4, 11.8, 12.1], "HSE06-D3(BJ)": [11.4, 11.8, 12.1], "ωB97M-V": [12.1, 12.4, 12.6], "spread": [0.7, 0.6, 0.5]}}}, "fastest_reaction_by_r²SCAN+rVV10_at_500_C": {"equation": "O–H* + PH₃ → O–PH₂* + H₂", "sort": "exchange of its H with the face's O–H", "lengths_at_its_top_Å": {"O–H, parting": 1.14, "P–H, parting": 1.73, "H–H, forming": 1.12, "P–O, forming": 1.93}, "barrier_eV": {"r²SCAN+rVV10": 2.99, "rev-vdW-DF2": 2.85, "optB88-vdW": 2.92, "HSE06-D3(BJ)": 3.07, "ωB97M-V": 3.19, "spread": "0.34 eV (11%)"}, "top_eV": {"r²SCAN+rVV10": 2.51, "rev-vdW-DF2": 2.38, "optB88-vdW": 2.36, "HSE06-D3(BJ)": 2.51, "ωB97M-V": 2.73, "spread": "0.37 eV (15%)"}, "reaction_energy_with_the_by_product_in_the_gas_eV": {"r²SCAN+rVV10": 0.12, "rev-vdW-DF2": 0.05, "optB88-vdW": -0.04, "HSE06-D3(BJ)": 0.1, "ωB97M-V": 0.13, "spread": "0.17 eV (142%)"}, "desorption_barrier_of_the_by_product_eV": {"r²SCAN+rVV10": 0.07, "rev-vdW-DF2": 0.06, "optB88-vdW": 0.08, "HSE06-D3(BJ)": 0.07, "ωB97M-V": 0.08, "spread": "0.02 eV"}, "vibrations": "calculated", "log10_prefactor_per_second_at_500_C": 11.0}, "other_reactions": [{"equation": "PH₃ → PH₂* + H*, with the H going to the face's O, opening one of the face's Si–O bonds", "r²SCAN+rVV10": {"top_eV": 1.92, "reaction_energy_eV": 0.66}, "notes_on_the_results": {"doubts": ["At 500 °C its product mostly falls back."]}}]}}, "comparison": {"about": "These are calculated steps on ideal slabs, and no forecast of whether or where a film grows, even where the methods agree. A rule that we built on such steps called 22 of 50 published cases of selective deposition rightly (44%), where always saying “no selectivity” gets 25. What follows comes from the same states as the rates above. The precursor's uptake is how often an empty site gains it for at least a second. Where the bound molecule stays that long, every collision is assumed to count, less any that a calculated saddle before that state turns back. Otherwise it's the collisions times the chance of its likeliest reaction that leaves its central atom there. It has a range where a product can fall back or carry that atom off, or where the whole molecule, if it ignored its neighbours, would fill most sites but leaves within a second, as the further step that uses that state up takes a second or no time. Where r²SCAN+rVV10 has a by-product leave within that second, its calculated exit is the further step, and gives no range.", "log10_of_the_precursor's_uptake_on_bare Si_over_that_on_SiO₂": {"r²SCAN+rVV10": ["17.4 to 21.4", "14.0 to 19.8", "10.9 to 17.9"], "rev-vdW-DF2": ["14.3 to 21.3", "10.8 to 18.9", "8.1 to 17.1"], "optB88-vdW": ["15.3 to 21.1", "11.6 to 18.8", "8.8 to 17.0"], "HSE06-D3(BJ)": ["16.8 to 20.9", "13.4 to 19.8", "10.3 to 17.9"], "spread": [3.1, 3.2]}, "at_500_C": "By r²SCAN+rVV10, on bare Si the precursor is taken up by reacting (PH₃ → PH₂* + H*), at about 10^3 s⁻¹, or at about 10^5 s⁻¹ if that product, which can fall back, is used up at once. On bare Si that reaction may have an easier way than the one that is given, so the rate may be too low. On SiO₂ the precursor is taken up by reacting (O–H* + PH₃ → O–PH₂* + H₂), at under 10^-10 s⁻¹. Its calculated uptake is at least tenfold faster on bare Si by all 4 methods."}, "run_times": {"about": "Measured hours of all the calculations that this pair draws on, most of which other records share. A card is a GPU.", "programs": ["dft", "dft", "PET-MAD-S 1.6.0", "simple-dftd3 1.7"], "r²SCAN+rVV10": {"core_hours": 78.29}, "rev-vdW-DF2": {"core_hours": 5.4}, "optB88-vdW": {"core_hours": 6.24}, "HSE06-D3(BJ)": {"core_hours": 17.56}, "ωB97M-V": {"core_hours": 15.4, "card_hours": 0.01}, "searches, and other runs": {"core_hours": 63.74, "card_hours": 0.08}}}